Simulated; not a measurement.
{"formula": "DyNi2B2", "space_group": "C2/c", "property": "surface energy and work function", "of": {"face": "(1 0 1)", "termination": "NiB, with Dy at 0.22 Å beneath it as cut"}, "method": {"name": "r²SCAN on a slab", "program": "our DFT code", "known_error": "In our r²SCAN tests, work functions were 0.2 eV too low on average and up to 0.7 (37 faces of 16 crystals), and five elements' mean surface energies within 21% of measurement; compounds' are untested."}, "notes": ["The slab has no spin, so any moment that Ni would take up at the face is left out.", "The surface stress is rough: in our test on one face of a metal, it went from 0.8 to 1.9 N/m with the mesh and the thickness.", "The slab is bare and stoichiometric. A learned potential (PET-OMat) chose its cut and starting positions, from which r²SCAN relaxed it. A reconstruction may have been missed, and no other thickness was tried.", "The remaining notes are on the crystal's structure and ground state.", "Dy is calculated as trivalent, with its 4f electrons held in the core, so their moment and levels are left out. Its PAW file is pslibrary's, regenerated with an added f projector that was set by agreement with VASP."], "structure": {"cell": {"a": 8.361, "b": 5.254, "c": 6.798, "beta": 126.92}, "sites": [["Dy", "4e", 0, 0.1196, 0.25], ["Ni", "8f", 0.1253, 0.4054, 0.7002], ["B", "8f", 0.1707, 0.326, 0.0259]], "relaxed_in": "r²SCAN", "starting_structure": "a calculated one from the Materials Project", "slab": {"atoms": 70, "thickness_A": 11.7, "surface_cell": {"a": 5.25, "b": 13.58, "gamma": 90.0}}}, "values": {"surface_energy_J_per_m2": 2.4, "work_function_eV": 3.89, "tensile_surface_stress_averaged_over_directions_N_per_m": 1.7, "outer_atoms_move_out_from_slab_middle_A": {"B": -0.06, "Ni": -0.09}}, "ground_state": {"method": "r²SCAN", "program": "our DFT code", "energy_above_hull_meV_per_atom": 0, "magnetic_order_without_4f_moments": "none"}, "notes_on_the_results": {"notes": ["The cut breaks 22.4 Dy–Ni (2.94 to 3.31 Å), 16.8 Ni–B (2.01 to 2.05 Å), 11.2 Dy–B (2.69 to 2.80 Å), 8.4 Dy–Dy (3.62 to 3.72 Å) and 2.8 Ni–Ni (2.44 Å) bonds per nm², for the two new faces together."]}, "run_times": {"this_property": ["The learned potential PET-OMat, first guess at the structure, which DFT may not use (10 atoms): 10 s on 4 vCPUs (Intel Xeon).", "The learned potential PET-OMat, screening and relaxations of candidate slabs, 3 runs (at most 112 atoms): from 33 s (1 face) to 2.4 min (15 faces) on 16 vCPUs (Intel Xeon), summing to 3.6 min.", "Our DFT code, r²SCAN relaxation in a fixed cell, 3 runs (cell with vacuum): from 1.8 min (30 atoms, 48 k-points, 5 steps) to 3.7 min (60 atoms, 30 k-points, 8 steps) on 16 vCPUs (Intel Xeon), summing to 8.0 min.", "Our DFT code, r²SCAN single point, 6 runs: from 29 s (10 atoms, 1,584 k-points) to 2.6 min (70 atoms, 44 k-points, cell with vacuum) on 16 vCPUs (Intel Xeon), summing to 11 min.", "Together these used 6.0 vCPU-hours.", "These runs were for 3 cuts of its faces together."]}}